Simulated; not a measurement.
{"guest": "H", "face": "IrSi(011)", "about": "H on the face and between the atoms under it. That bears on whether it gathers at the face of a growing film of IrSi, or is buried in it. The face was cut from the crystal with a = 5.56, b = 3.29, c = 6.27 Å, with Si outermost.", "coverage": "8 H atoms in the cell, or 10.2 on each nm². One goes under the face while the others stay on their sites.", "method": "Plane-wave PAW DFT in VASP 6.6.1, with its usual datasets at 450 eV. rev-vdW-DF2 made the structures, from the proposals of the learned potential PET-MAD. RPBE, BEEF-vdW and r²SCAN+rVV10 are single points on those, with all lengths scaled to each one's own lattice. The face is an ideal one, in a small cell with no other defect, and energies are electronic unless they say otherwise. The slab is Ir32Si32, 10.3 Å thick with its lowest 20 atoms held, in a cell of 0.79 nm² by 24.1 Å. Its k-mesh is 3×3 for structures and 4×4 shifted for energies, which are extrapolated from a Gaussian smearing of 0.2 eV, and have a dipole correction. The slab's runs have no spin, and each state was tested for a magnet from one start in rev-vdW-DF2. Against rev-vdW-DF2's, lengths are +0.6% in RPBE, +0.3% in BEEF-vdW, -0.5% in r²SCAN+rVV10. A depth is measured from the surface that a ball of radius 4 Å traces as it rolls over the film's nuclei. An atom is on the face where that is negative, shallow down to 2.15 Å, and deep from there to 4.3 Å.", "search": "PET-MAD relaxed 64 layers on the lone atom's sites, and DFT 1 of them. The layer is the lowest whose atoms all stay apart and on the face. The atom that goes under is PET-MAD's most weakly bound, among those whose removal moves no other by over 0.9 Å, if there are any. PET-MAD relaxed 480 starts of that atom, on the face and under it, and found 94 minima that leave the other atoms on their sites. DFT relaxed the lowest few of each zone, and also started in up to three shallow holes where PET-MAD has no minimum. A zone's state is the lowest that ended there. Any structure in which whole planes of the film had slid was set aside, even if lower, since these values are for the unfaulted film. PET-MAD then tried 96 bands between near minima, and 48 pushes of the atom. A top is the highest saddle that DFT converged on the lowest route that was found between two states, and was followed down on both sides. A route may begin at any site on the face whose depth is less than −0.8 Å, since moves along the face are taken to be easier. A lower state or route may exist, and a hop this near the face needn't have the bulk's barrier.", "known_errors": ["Our check against measurements, mostly quoted ones, had only lone atoms in pure metals, with no halogen and only two on a lattice site. It added the interstitials' zero-point energies. For the deepest H's energy against the enthalpy of solution in the bulk, in 14 cases (H), rev-vdW-DF2 was off by a mean 0.11 eV (24% of their mean size), and by 21% in the changes between them, which met our mark. The first figure is 42% in RPBE, 52% in BEEF-vdW and 23% in r²SCAN+rVV10. For the face's state against the deepest, beside the enthalpy of segregation, in 15 cases (C, S, Si and H), rev-vdW-DF2 was off by a mean 0.29 eV (23% of their mean size), and by 56% in the changes between them, which missed our mark. The first figure is 25% in RPBE, 25% in BEEF-vdW and 30% in r²SCAN+rVV10. Those on a lattice site were off by 0.70 eV (50%) and 0.75 eV (79%), against measurements that we had marked beforehand as weak.", "For the barriers against measured ones, most of which are of diffusion in the bulk and were set beside the inner hop's, in 15 cases (C, H, N and O), rev-vdW-DF2 was off by a mean 0.24 eV (18% of their mean size), and by 34% in the changes between them, which missed our mark. The first figure is 17% in RPBE, 19% in BEEF-vdW and 19% in r²SCAN+rVV10.", "In random samples, the differences between a case's states and tops moved by a mean 0.01 eV (1% of their mean size) and at most 0.10 eV, in 174 cases, with two more k-points each way in rev-vdW-DF2. Lone atoms' formation energies then moved by a mean 0.01 eV (1% of their mean size) and at most 0.14 eV, in 171 cases. The Bader charges' grid wasn't tested.", "Our DFT code, a second code with its own datasets, differed on the energies between states and tops by a mean 0.02 eV (1% of their mean size) and at most 0.14 eV, in 122 cases, and in r²SCAN+rVV10 by a mean 0.02 eV (1% of their mean size) and at most 0.15 eV, in 122 cases. It didn't repeat the formation energies.", "On lattice sites, a larger slab moved those differences in rev-vdW-DF2 by a mean 0.11 eV (13% of their mean size) and at most 0.53 eV, in 18 cases, and the formation energies by a mean 0.09 eV (5% of their mean size) and at most 0.59 eV, in 20 cases.", "Between the atoms, a larger slab moved those differences in rev-vdW-DF2 by a mean 0.08 eV (4% of their mean size) and at most 0.37 eV, in 9 cases, and the formation energies by a mean 0.05 eV (4% of their mean size) and at most 0.20 eV, in 9 cases.", "With three times the starts, on the same potential, 1 of 119 states and 1 of 15 tops were new or over 0.05 eV lower."], "states": {"on the face": {"mean_formation_energy_eV": {"from": "½ H2, in the gas", "rev-vdW-DF2": -0.51, "RPBE": -0.4, "BEEF-vdW": -0.4, "r²SCAN+rVV10": -0.62, "range": "0.22 eV, 46% of their mean size", "signs": "agree"}, "in_rev-vdW-DF2": {"depth_Å": -1.5, "height_over_the_clean_face's_outermost_atoms_Å": 1.62, "nearest_neighbours_Å": {"Si": [1.5]}, "nearest_other_guest_Å": 2.62, "bader_charge_e": -0.59, "largest_move_of_a_film_atom_Å": 0.33, "strain_energy_of_the_film_without_its_guests_on_the_structures_mesh_eV": 0.75, "wavenumbers_cm-1": "577 685 2072", "it_and_its_neighbours_Å": "H 0.00 0.00 1.62; Si -0.08 -0.07 0.12; H -3.38 1.44 1.62; H 2.19 -2.94 1.62; H -1.02 -4.71 0.65; H -2.47 -0.83 0.66; H -3.43 -4.37 1.62; H 0.96 3.54 0.66; H 2.42 -0.34 0.65"}}, "shallow": {"energy_over_that_on_the_face_eV": {"rev-vdW-DF2": 1.29, "RPBE": 1.34, "BEEF-vdW": 1.54, "r²SCAN+rVV10": 1.48, "range": "0.25 eV, 18% of their mean size", "signs": "agree"}, "in_rev-vdW-DF2": {"depth_Å": 0.94, "height_over_the_clean_face's_outermost_atoms_Å": -1.59, "nearest_neighbours_Å": {"Ir": [1.82, 1.85, 1.93]}, "nearest_other_guest_Å": 2.97, "bader_charge_e": -0.04, "largest_move_of_a_film_atom_Å": 0.3, "strain_energy_of_the_film_without_its_guests_on_the_structures_mesh_eV": 0.95, "wavenumbers_cm-1": "606 903 1030", "it_and_its_neighbours_Å": "H 0.00 0.00 -1.59; Ir 1.47 -0.49 -0.65; Ir -0.85 1.39 -0.72; Ir 0.29 0.42 -3.46; H 2.60 3.36 1.74; H -0.82 -1.09 1.80; H -4.04 -2.78 0.77; H 3.41 1.07 0.81; H 2.55 -2.44 1.73; H 0.08 -3.33 0.78; H -0.48 1.66 0.82"}}, "deep": {"energy_over_that_on_the_face_eV": {"rev-vdW-DF2": 1.31, "RPBE": 1.35, "BEEF-vdW": 1.58, "r²SCAN+rVV10": 1.5, "range": "0.27 eV, 19% of their mean size", "signs": "agree"}, "in_rev-vdW-DF2": {"depth_Å": 3.81, "height_over_the_clean_face's_outermost_atoms_Å": -4.55, "nearest_neighbours_Å": {"Ir": [1.84, 1.88, 1.95], "Si": [2.24, 2.25]}, "nearest_other_guest_Å": 5.46, "bader_charge_e": -0.04, "largest_move_of_a_film_atom_Å": 0.3, "strain_energy_of_the_film_without_its_guests_on_the_structures_mesh_eV": 0.82, "wavenumbers_cm-1": "461 649 941", "it_and_its_neighbours_Å": "H 0.00 0.00 -4.55; Ir -0.95 1.26 -3.61; Ir 0.07 0.37 -6.39; Ir 1.41 -0.63 -3.36; Si 1.10 -1.70 -5.53; Si 1.35 1.80 -4.45; H 3.70 2.27 1.76; H 0.30 -2.13 1.78; H -2.95 -3.86 0.82; H 4.49 0.01 0.81; H 3.64 -3.53 1.76; H -0.98 4.37 0.80; H 0.55 0.55 0.85"}}}, "barriers": {"rates": "By transition-state theory for one atom, at kT/h over the highest in free energy of the top and the two states, with no tunnelling or count of equivalent paths. Only that atom vibrates, harmonically and as in rev-vdW-DF2, with modes under 50 cm⁻¹ raised to that. At a top it has the two modes across its own motion.", "°C": [200, 300, 400], "from the face to the shallow state": {"route": "PET-MAD's route has 1 saddle. DFT tried the tops of 3 routes.", "inward": {"barrier_eV": {"rev-vdW-DF2": 1.39, "RPBE": 1.45, "BEEF-vdW": 1.6, "r²SCAN+rVV10": 1.56, "range": "0.21 eV, 14% of their mean size"}, "rev-vdW-DF2_zero_point_change_to_the_top_eV": -0.02, "rev-vdW-DF2_prefactor_at_300_°C_per_s": "7.8e+12", "log10_rate_constant_per_s": {"rev-vdW-DF2": [-1.8, 0.8, 2.6], "RPBE": [-2.4, 0.3, 2.2], "BEEF-vdW": [-4.0, -1.0, 1.1], "r²SCAN+rVV10": [-3.5, -0.6, 1.4], "range": [2.2, 1.8, 1.5]}}, "outward": {"barrier_eV": {"rev-vdW-DF2": 0.11, "RPBE": 0.11, "BEEF-vdW": 0.06, "r²SCAN+rVV10": 0.08, "range": "0.05 eV, of values near zero"}, "rev-vdW-DF2_zero_point_change_to_the_top_eV": 0.03, "rev-vdW-DF2_prefactor_at_300_°C_per_s": "8.1e+12", "log10_rate_constant_per_s": {"rev-vdW-DF2": [11.4, 11.7, 11.9], "RPBE": [11.4, 11.7, 11.9], "BEEF-vdW": [11.9, 12.1, 12.3], "r²SCAN+rVV10": [11.7, 12.0, 12.1], "range": [0.5, 0.4, 0.4]}}, "top_in_rev-vdW-DF2": {"depth_Å": -0.02, "height_over_the_clean_face's_outermost_atoms_Å": -0.62, "nearest_neighbours_Å": {"Si": [1.7], "Ir": [1.73, 1.75]}, "nearest_other_guest_Å": 2.37, "bader_charge_e": -0.36, "largest_move_of_a_film_atom_Å": 0.49, "strain_energy_of_the_film_without_its_guests_on_the_structures_mesh_eV": 1.22, "wavenumbers_cm-1": "1390 1684", "it_and_its_neighbours_Å": "H 0.00 0.00 -0.62; Si -0.82 -1.11 0.38; Ir 1.68 -0.43 -0.64; Ir -0.78 1.56 -0.76; H 2.71 3.44 1.71; H -0.64 -0.94 1.85; H -3.90 -2.71 0.75; H 3.51 1.19 0.76; H 2.73 -2.38 1.74; H 0.28 -3.35 0.81; H -0.44 1.86 0.79"}, "minima_on_its_two_sides_in_rev-vdW-DF2": {"outer": {"is": "on the face", "depth_Å": -1.34, "eV_against_the_top_on_the_structures_mesh": -0.59}, "inner": {"is": "shallow", "depth_Å": 0.93, "eV_against_the_top_on_the_structures_mesh": -0.11}}}, "from the shallow state to the deep state": {"route": "PET-MAD's route has 2 saddles, of which DFT tried the highest 2. DFT tried the tops of 3 routes.", "inward": {"barrier_eV": {"rev-vdW-DF2": 0.47, "RPBE": 0.44, "BEEF-vdW": 0.48, "r²SCAN+rVV10": 0.47, "range": "0.04 eV, 9% of their mean size"}, "rev-vdW-DF2_zero_point_change_to_the_top_eV": 0.03, "rev-vdW-DF2_prefactor_at_300_°C_per_s": "8.1e+12", "log10_rate_constant_per_s": {"rev-vdW-DF2": [7.6, 8.5, 9.2], "RPBE": [7.8, 8.8, 9.4], "BEEF-vdW": [7.4, 8.4, 9.1], "r²SCAN+rVV10": [7.6, 8.5, 9.2], "range": [0.4, 0.4, 0.3]}}, "outward": {"barrier_eV": {"rev-vdW-DF2": 0.44, "RPBE": 0.42, "BEEF-vdW": 0.44, "r²SCAN+rVV10": 0.45, "range": "0.03 eV, 7% of their mean size"}, "rev-vdW-DF2_zero_point_change_to_the_top_eV": 0.06, "rev-vdW-DF2_prefactor_at_300_°C_per_s": "6.3e+12", "log10_rate_constant_per_s": {"rev-vdW-DF2": [7.4, 8.3, 9.0], "RPBE": [7.6, 8.5, 9.1], "BEEF-vdW": [7.5, 8.4, 9.1], "r²SCAN+rVV10": [7.3, 8.3, 8.9], "range": [0.3, 0.2, 0.2]}}, "top_in_rev-vdW-DF2": {"depth_Å": 2.9, "height_over_the_clean_face's_outermost_atoms_Å": -3.74, "nearest_neighbours_Å": {"Si": [1.71], "Ir": [1.71, 1.72]}, "nearest_other_guest_Å": 4.63, "bader_charge_e": -0.32, "largest_move_of_a_film_atom_Å": 0.47, "strain_energy_of_the_film_without_its_guests_on_the_structures_mesh_eV": 1.1, "wavenumbers_cm-1": "1281 1805", "it_and_its_neighbours_Å": "H 0.00 0.00 -3.74; Si 0.86 1.23 -4.55; Ir -1.59 0.61 -3.59; Ir 0.91 -1.38 -3.26; H 3.13 1.60 1.80; H -0.27 -2.83 1.80; H 3.36 4.20 0.85; H 3.93 -0.68 0.87; H 0.96 4.52 1.80; H -1.53 3.68 0.83; H 0.02 -0.10 0.88"}, "minima_on_its_two_sides_in_rev-vdW-DF2": {"outer": {"is": "shallow", "depth_Å": 1.82, "eV_against_the_top_on_the_structures_mesh": -0.42}, "inner": {"is": "deep", "depth_Å": 3.82, "eV_against_the_top_on_the_structures_mesh": -0.44}}}}, "doubts": ["Some of these results are doubtful; see the notes after them."], "notes_on_the_results": {"doubts": ["The deep state has a whole plane of the film shifted sideways by 0.3 Å, so its energy may depend on the slab's size.", "The top before the deep state has a whole plane of the film shifted sideways by 0.4 Å, so its energy may depend on the slab's size."]}, "run_times": ["rev-vdW-DF2 single points on a crystal at several volumes in VASP (8 atoms): 931 s on 16 vCPUs (AMD EPYC).", "RPBE single points on a crystal at several volumes in VASP (8 atoms): 225 s on 16 vCPUs (AMD EPYC).", "BEEF-vdW single points on a crystal at several volumes in VASP (8 atoms): 875 s on 16 vCPUs (AMD EPYC).", "r²SCAN+rVV10 single points on a crystal at several volumes in VASP (8 atoms): 589 s on 16 vCPUs (AMD EPYC).", "a search with the learned potential PET-MAD, 9 runs (64 to 72 atoms): 22 to 2,099 s each on 16 vCPUs (AMD EPYC, Intel Xeon).", "rev-vdW-DF2 relaxation of a slab in VASP, with the learned potential PET-MAD choosing the steps, 17 runs (64 to 72 atoms): 675 to 1,587 s each on 16 vCPUs (AMD EPYC, Intel Xeon).", "rev-vdW-DF2 single point on a slab in VASP, with Bader's charges by critic2, 10 runs (64 to 72 atoms): 400 to 834 s each on 16 vCPUs (AMD EPYC, Intel Xeon).", "RPBE, BEEF-vdW and r²SCAN+rVV10 single points on a slab in VASP, 6 runs (64 to 72 atoms): 1,729 to 2,832 s each on 16 vCPUs (AMD EPYC, Intel Xeon).", "rev-vdW-DF2 test for spin in VASP (64 atoms): 1,241 s on 16 vCPUs (AMD EPYC).", "rev-vdW-DF2 test for spin, force constants of a guest, and single point without it in VASP, 6 runs (72 atoms): 1,821 to 2,603 s each on 16 vCPUs (AMD EPYC, Intel Xeon).", "rev-vdW-DF2 search for a saddle in VASP, with the learned potential PET-MAD choosing the steps, 10 runs (72 atoms): 902 to 1,743 s each on 16 vCPUs (AMD EPYC, Intel Xeon).", "rev-vdW-DF2 relaxations from a saddle's two sides in VASP, with the learned potential PET-MAD choosing the steps, 2 runs (72 atoms): 2,222 to 2,547 s each on 16 vCPUs (AMD EPYC, Intel Xeon).", "rev-vdW-DF2 relaxation of a molecule, and its single points in four functionals, in VASP (2 atoms): 132 s on 16 vCPUs (AMD EPYC)."]}